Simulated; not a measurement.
{"formula": "Nb14IrGa", "space_group": "Cmmm", "property": "Bader charges", "method": {"name": "r²SCAN, with Bader's analysis of the density", "program": "our DFT code", "known_error": "In our tests on over 100 crystals, our DFT code's and VASP's mean charges of an element differed by 0.01 e in the median, and by about 0.3 e at most, in perchlorates, where our DFT code's match a calculation with all the electrons."}, "notes": ["Sites are numbered by element in the order of the structure's list, and are given only where an element's atoms differ by 0.05 e or more.", "A Bader charge is not an oxidation state: in a salt it's usually smaller, and in an alloy it also counts how the atoms share the space.", "Our own script averages the atoms' charges, and gives any maximum of the density on a bond between two like atoms of a non-metal or metalloid to those atoms.", "Electrons between the atoms, as in an electride, count as an atom's unless the density has a maximum there.", "The values leave out spin–orbit coupling."], "values": {"mean_charges_e": {"Nb": 0.19, "Ir": -1.9, "Ga": -0.74}, "charges_of_unlike_sites_e": {"Nb1": 0.03, "Nb2": -0.05, "Nb3": 0.07, "Nb4": 0.5, "Nb5": 0.1, "Nb6": 0.28}, "mean_basin_volumes_Å3": {"Nb": 17.2, "Ir": 22.9, "Ga": 17.4}}, "structure": {"cell": {"a": 6.686, "b": 9.141, "c": 9.18}, "sites": [["Nb", "2a", 0, 0, 0], ["Nb", "2b", 0.5, 0, 0], ["Nb", "4e", 0.25, 0.25, 0], ["Nb", "4f", 0.25, 0.25, 0.5], ["Nb", "8n", 0, 0.2454, 0.2579], ["Nb", "8o", 0.2578, 0, 0.2551], ["Ir", "2c", 0.5, 0, 0.5], ["Ga", "2d", 0, 0, 0.5]], "relaxed_in": "r²SCAN", "starting_structure": "a calculated one from the Alexandria database"}, "ground_state": {"method": "r²SCAN", "program": "our DFT code", "energy_above_hull_meV_per_atom": 45, "magnetic_order": "none"}, "run_times": {"this_property": ["Our DFT code, r²SCAN single point with Bader charges (16 atoms, 768 k-points): 47 s on 16 vCPUs (Intel Xeon)."]}}